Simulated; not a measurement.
{"property": "migration barrier of a dopant or an impurity", "host": "HfZrO4", "host_structure": "ordered ferroelectric", "guest": "Ge", "defect": "interstitial Ge", "charge": 4, "unpaired_electrons": 0, "choice_of_charge": "A rough first look in r²SCAN tried the charges +4, +2 and 0. This one was taken as the lowest of those over part of the gap. It needn't be the stable one at a given Fermi level.", "definition": "The highest point of the lowest path that was found on which the guest can travel without end in at least one direction, counted from the defect's lowest form (a form is a relaxed local minimum), at a fixed charge and spin. As for diffusion in equilibrium, the path needn't pass through that form, though a guest that starts there has to get out of it first. The guest may take a host atom's site while that atom stays beside it (within 3.3 Å for the lowest form, unless the path has a lower one, and about 4.7 Å on the way, or 0.3 Å more in the larger cell). It leaves out the energy to form the defect, and any trapping at others.", "method": "Plane-wave PAW DFT in our DFT code, on the host's r²SCAN lattice, with the supercell fixed and all atoms free. Forms were relaxed from many starts and joined by climbing-image elastic bands, in r²SCAN at 420 eV, in 96 sites with one mean-value k-point. The search then went on from its low forms and hops in 240 sites with the Γ point. In all it took 171 relaxations and 125 bands in r²SCAN. r²SCAN's barrier is from single points on the deciding structures, at 520 eV with one mean-value k-point. HSE06's adds to each of those the change from r²SCAN to HSE06 in the 96-site cell, where both relaxed the forms and the bands. HSE06 had no search of its own. The barrier has no spin polarisation. Single points at 420 eV, with the searches' k-points, then tested the lowest form and the highest saddle against r²SCAN's triplet and, if that lay under 2.5 eV above, against a start with opposite spins. Warnings about magnetism can come from those. A charged cell has a uniform background, and no correction, which would nearly cancel in a barrier. There is no zero-point, thermal, spin–orbit or added dispersion term.", "known_errors": "Against measured barriers of interstitials, r²SCAN missed 13 in covalent semiconductors, mostly silicon, by 0.11 eV on average (at worst 0.75 too low); 5 of H, Li and He in TiO₂, SnO₂ and In₂O₃ by 0.42 eV on average (at worst 1.15 too low); and 10 loosely measured ones, most in nitrides, by 0.43 eV on average (at worst 1.15 too low). HSE06 did about as well. None was of a halogen or in HfO₂, ZrO₂ or Al₂O₃, and a measured barrier can include trapping or be along a harder direction. The search can miss a lower form or path. A second one, with other random starts and twice the effort, moved 3 of 97 barriers by over 0.1 eV. VASP, on the same structures, came within 0.02 eV of 18 r²SCAN barriers of closed-shell defects in hosts with a gap, on average, and 0.11 at worst.", "migration_barrier_eV": {"r2SCAN": 2.21, "HSE06": 2.4}, "r2SCAN_barrier_is_for_travel": "along [1 0 0]", "directions": {"about": "These are r²SCAN's as relaxed, and those by extent count from form A. Directions and planes are in the conventional cell, and stand for their equivalents, which together may span more dimensions than one path does. All but the lowest had a lighter search, and so are upper bounds.", "r2SCAN_barriers_by_extent_of_travel_eV": {"along [1 0 0]": 2.21, "within the (0 1 0) plane": 2.84, "in all three dimensions": 3.71}}, "path": {"about": "Structures and energies here are r²SCAN's as relaxed, before the final single points, and energies count from form A. A letter stands for all of a form's copies by symmetry, and a hop may be taken either way. Up to five of the lowest forms are listed, with those on the path. Other atoms than those named may lie well off their sites.", "forms": {"A": {"r2SCAN_energy_eV": 0.0, "is": "Ge between the sites. Nearest to the guest are 6 O at 1.82 to 1.93 Å."}, "B": {"r2SCAN_energy_eV": 0.16, "is": "Ge between the sites. Nearest to the guest are 6 O at 1.81 to 1.96 Å."}, "C": {"r2SCAN_energy_eV": 1.42, "is": "Ge 0.9 Å from a site of Hf, with a displaced Hf atom 2.8 Å from it. Nearest to the guest are 5 O at 1.77 to 1.93 Å."}, "D": {"r2SCAN_energy_eV": 1.58, "is": "Ge between the sites. Nearest to the guest are 5 O at 1.74 to 1.88 Å."}, "E": {"r2SCAN_energy_eV": 1.67, "is": "Ge 1.0 Å from a site of Zr, with a displaced Zr atom 2.7 Å from it. Nearest to the guest are 5 O at 1.77 to 1.95 Å."}, "F": {"r2SCAN_energy_eV": 1.88, "is": "Ge between the sites. Nearest to the guest are 4 O at 1.70 to 1.75 Å."}, "G": {"r2SCAN_energy_eV": 1.9, "is": "Ge between the sites. Nearest to the guest are 4 O at 1.70 to 1.75 Å."}}, "hops": [{"hop": 1, "between": ["A", "F"], "largest_moves": "Ge by 1.6 Å", "r2SCAN_energies_along_it_eV": [0.0, 0.38, 0.92, 1.52, 1.95, 2.11, 1.88]}, {"hop": 2, "between": ["B", "F"], "largest_moves": "Ge by 1.7 Å", "r2SCAN_energies_along_it_eV": [0.16, 0.54, 0.82, 1.72, 2.06, 1.94, 1.88]}, {"hop": 3, "between": ["B", "G"], "largest_moves": "Ge by 1.7 Å", "r2SCAN_energies_along_it_eV": [0.16, 0.55, 1.15, 2.04, 2.21, 1.98, 1.9], "is_the_highest": true}, {"hop": 4, "between": ["A", "G"], "largest_moves": "Ge by 1.6 Å", "r2SCAN_energies_along_it_eV": [0.0, 0.28, 0.51, 1.1, 1.81, 2.01, 1.9]}], "a_sequence_of_hops_that_repeats": [1, 2, 3, 4], "at_the_highest_saddle": "Nearest to the guest are 4 O at 1.72 to 1.85 Å."}, "r2SCAN_as_relaxed_by_sites_in_the_supercell_eV": {"96": 2.37, "240": 2.21, "96, for the larger cell's form and saddle": 2.37}, "structures": {"about": "The cells are the host's r²SCAN ones. The atoms are those within 4.5 Å of the guest, in Å from it, as r²SCAN relaxed them. The saddle needn't lie beside the lowest form.", "space_group": "Pc (7)", "conventional_cell_ang": [[5.079, 0.0, 0.0], [0.0, 5.051, 0.0], [-0.016, 0.0, 5.266]], "supercell_ang": [[10.173, -10.103, -5.266], [-10.173, -10.103, 5.266], [-5.046, -10.103, -10.531]], "lowest_form": ["Ge 0.00 0.00 0.00", "O -0.93 0.88 -1.29", "O 0.95 -1.12 1.14", "O -1.40 -1.18 0.41", "O 1.35 1.32 0.03", "O 0.84 -1.09 -1.30", "O -0.79 1.23 1.26", "Hf -0.16 -0.19 2.70", "Hf -0.23 2.74 -0.49", "Hf -0.18 -2.80 -0.47", "Zr 2.76 0.00 -0.75", "O -1.47 -1.53 -2.12", "Zr -2.90 -0.25 -0.84", "Hf -0.15 -0.20 -3.13", "O 1.72 0.81 -2.56", "O 1.61 0.86 2.88", "O -3.45 1.47 0.10", "O 3.59 -1.29 0.60", "O 1.61 -3.52 0.13", "O -0.94 -3.57 1.29", "Zr 2.32 2.51 1.93", "O -1.48 -1.61 3.31", "Zr 2.34 -2.59 1.94", "O 1.05 3.80 0.82", "O 1.09 3.51 -1.80", "O 1.10 -1.54 3.66", "O -1.49 3.82 0.67", "Zr -2.79 2.44 1.91", "Zr -2.76 -2.60 1.88", "O 3.89 1.29 1.07", "O -3.99 -1.21 0.81", "O -0.92 1.47 -3.92", "O -1.46 3.49 -2.02", "O -1.05 0.89 4.08", "O 3.54 -1.50 -2.05", "O -3.49 0.77 -2.56", "O -3.46 0.74 2.74"], "highest_saddle": ["Ge 0.00 0.00 0.00", "O 0.63 0.47 1.52", "O 0.48 1.12 -1.24", "O -0.59 -1.64 -0.13", "O -1.64 0.83 0.15", "O 1.85 -1.29 -0.49", "Hf -2.10 -0.89 1.31", "Zr 1.17 -0.61 -2.38", "Zr 1.07 2.44 0.78", "O -0.55 -1.82 2.36", "O 2.84 1.24 0.20", "Hf -1.64 2.13 -1.68", "Zr 0.93 -3.05 0.76", "O -2.33 0.39 -2.43", "O -3.04 -1.61 -0.46", "O -0.37 3.46 -0.40", "O 2.09 -1.94 2.12", "O -0.34 -1.97 -2.97", "Hf 3.37 -0.52 1.09", "Zr 0.90 -0.63 3.46", "O -2.43 0.37 2.81", "Hf -1.70 -2.99 -1.59", "O 0.16 0.44 -3.79", "O -0.36 3.07 2.30", "O 2.92 0.41 -2.58", "O 0.14 -3.89 -1.05", "O 2.82 0.39 2.89", "O 2.20 3.59 -0.52", "O 0.14 1.09 4.16", "O -0.38 3.07 -3.00", "Hf 3.47 2.14 -1.58", "O -2.91 3.26 -0.49", "O 2.24 3.18 2.17", "O -3.15 -2.22 2.29", "O 2.30 -2.00 -3.30"]}, "warnings_in_any_run_including_those_set_aside": {"cutoff_below_recommended": "The cutoff of 420 eV is below the recommended 500 eV.", "changed_orbitals": "An atom's p, d or f electrons moved to other orbitals or atoms between two SCF runs.", "neb_end_point": "The last end point is at least 1.405 eV higher than another geometry on the same side of the energy maximum, so the barrier from this end point is underestimated.", "lost_moment": "An atom or the cell lost its initial magnetic moment."}, "run_times": ["a first look at one charge, with several r²SCAN relaxations side by side, in our DFT code (97 atoms): 350 s on 16 vCPUs (AMD EPYC).", "a stretch of the search, which is many r²SCAN relaxations and elastic bands, in our DFT code, 5 runs (97 to 241 atoms): 1,851 to 6,514 s each on 16 vCPUs (AMD EPYC).", "r²SCAN single point, in our DFT code, 2 runs (97 atoms): 32 s each on 16 vCPUs (AMD EPYC).", "r²SCAN single point, at the higher cutoff and on the finer mesh, in our DFT code, 5 runs (241 atoms): 87 to 104 s each on 16 vCPUs (AMD EPYC).", "relaxations in r²SCAN and then in HSE06, in our DFT code, 2 runs (97 atoms): 110 to 137 s each on 16 vCPUs (AMD EPYC).", "elastic bands in r²SCAN and then in HSE06, with their ends' relaxations, in our DFT code, 3 runs (97 atoms): 644 to 843 s each on 16 vCPUs (AMD EPYC).", "HSE06 single point, in our DFT code (97 atoms): 79 s on 16 vCPUs (AMD EPYC).", "r²SCAN single points that test a closed shell against spin-polarised states, in our DFT code, 3 runs (97 to 241 atoms): 87 to 218 s each on 16 vCPUs (AMD EPYC)."]}